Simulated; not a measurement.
{"formula": "NbV2Ga", "space_group": "P4/mmm", "property": "Bader charges", "method": {"name": "r²SCAN, with Bader's analysis of the density", "program": "our DFT code", "known_error": "In our tests on over 100 crystals, our DFT code's and VASP's mean charges of an element differed by 0.01 e in the median, and by about 0.3 e at most, in perchlorates, where our DFT code's match a calculation with all the electrons."}, "notes": ["A Bader charge is not an oxidation state: in a salt it's usually smaller, and in an alloy it also counts how the atoms share the space.", "Our own script averages the atoms' charges, and gives any maximum of the density on a bond between two like atoms of a non-metal or metalloid to those atoms.", "Electrons between the atoms, as in an electride, count as an atom's unless the density has a maximum there.", "The remaining notes are on the crystal's structure and ground state.", "r²SCAN can give a metal moments that are too large, or that the real one lacks, and can choose the wrong order.", "r²SCAN's large moments on V made several metals' volumes over 5% too large in our tests."], "values": {"mean_charges_e": {"Nb": -0.02, "V": 0.43, "Ga": -0.84}, "mean_basin_volumes_Å3": {"Nb": 17.6, "V": 12.9, "Ga": 17.9}}, "structure": {"cell": {"a": 3.22, "c": 5.905}, "sites": [["Nb", "1a", 0, 0, 0], ["V", "2h", 0.5, 0.5, 0.2507], ["Ga", "1b", 0, 0, 0.5]], "relaxed_in": "r²SCAN", "starting_structure": "a calculated one from the Alexandria database"}, "ground_state": {"method": "r²SCAN", "program": "our DFT code", "energy_above_hull_meV_per_atom": 85, "magnetic_order": "antiferromagnetic"}, "run_times": {"this_property": ["Our DFT code, r²SCAN single point with Bader charges (8 atoms, 720 k-points, spin-polarised): 64 s on 4 vCPUs (Intel Xeon)."]}}